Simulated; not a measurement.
{"formula": "AgZnAl6", "space_group": "Amm2", "property": "relaxed structure and formation energy", "method": {"name": "r²SCAN", "program": "dft", "known_error": "On alloys and other crystals with few anions or none in our tests, it missed measured formation enthalpies by 0.05 eV per atom and volumes by 1.5% on average. Its competing phases and elements may have used any of our builds. Put on one zero, their energies agreed within 0.13 meV per atom in nine of ten, but about one magnetic run in fifty ended in another state."}, "notes": ["A learned potential took the relaxation's first steps, and DFT finished it. No distortion of lower symmetry was looked for, except any that an order of spins or orbitals brings, so the crystal may be unstable against one.", "The hull is built from a list of measured and predicted phases of these elements, in the same method. Most of those were relaxed by a learned potential and then loosely by DFT, which in a few left the potential's cell as it was.", "In our tests the cohesive energies of 22 transition metals missed by 0.4 eV per atom on average, and a compound carries its elements' errors in proportion.", "The states at the Fermi level are averaged over about 0.1 eV.", "A label such as Al1 counts that element's sites, in the structure's order.", "The formation energy is relative to fcc Ag, hcp Zn and fcc Al.", "Our list of phases has no other structure of this formula, so none was compared."], "values": {"formation_energy_eV_per_atom": 0.044, "energy_above_hull_meV_per_atom": 58, "cohesive_energy_eV_per_atom": 3.19, "band_gap_eV": 0.0, "states_at_fermi_level_per_eV_per_atom": 0.36, "unenhanced_sommerfeld_coefficient_mJ_per_K2_per_mol_of_atoms": 0.85, "density_g_per_cm3": 4.34, "volume_Å3_per_atom": 16.04, "magnetic_order": "none", "dimensions_of_bonding": 3, "is_polar": true, "nearest_neighbours_Å": {"Zn–Al": 2.76, "Al–Al": 2.79, "Ag–Al": 2.8}, "neighbours": {"Ag": "10 Al at 2.80 to 2.86 Å and 2 Zn at 2.89 Å [cuboctahedron]", "Zn": "10 Al at 2.76 to 2.87 Å and 2 Ag at 2.89 Å [cuboctahedron]", "Al1": "10 Al (2 at 2.80, 4 at 2.82 and 4 at 2.83 Å) and 2 Zn at 2.81 Å [cuboctahedron]", "Al2": "10 Al at 2.79 to 2.85 Å and 2 Ag at 2.86 Å [cuboctahedron]", "Al3": "8 Al at 2.80 to 2.85 Å, 2 Ag at 2.80 and 2.82 Å and 2 Zn at 2.82 Å [cuboctahedron]", "Al4": "2 Zn at 2.76 and 2.87 Å, 8 Al at 2.79 to 2.85 Å and 2 Ag at 2.85 Å [cuboctahedron]"}, "lowest_mixture_of_other_formulas": [{"formula": "Al", "share_of_atoms": 0.688}, {"formula": "AgZn2", "space_group": "Fd-3m", "share_of_atoms": 0.188, "formation_energy_eV_per_atom": -0.048, "structure_is_by_analogy": true}, {"formula": "AgAl", "space_group": "Pmmn", "share_of_atoms": 0.125, "formation_energy_eV_per_atom": -0.043, "structure_is_from": "Alexandria"}], "energy_above_that_mixture_meV_per_atom": 58}, "structure": {"cell": {"a": 4.051, "b": 7.935, "c": 7.985}, "sites": [["Ag", "2a", 0, 0, 0], ["Zn", "2b", 0.5, 0, 0.2576], ["Al", "2a", 0, 0, 0.5006], ["Al", "2b", 0.5, 0, 0.7473], ["Al", "4d", 0, 0.2477, 0.2504], ["Al", "4e", 0.5, 0.248, 0.5003]], "relaxed_in": "r²SCAN", "before_relaxation": {"source": "a calculated one from the Alexandria database", "space_group": "Amm2", "cell": {"a": 4.164, "b": 7.946, "c": 8.018}, "sites": [["Ag", "2a", 0, 0, 0], ["Zn", "2b", 0.5, 0, 0.2573], ["Al", "2a", 0, 0, 0.5021], ["Al", "2b", 0.5, 0, 0.7463], ["Al", "4d", 0, 0.2478, 0.2507], ["Al", "4e", 0.5, 0.2484, 0.5014]]}}, "notes_on_the_results": {"notes": ["No moments survive from a start with parallel spins."]}, "run_times": {"relaxation_and_ground_state": ["The learned potential PET-MAD, first guess at the structure, which DFT may not use (8 atoms): 16 s on 4 vCPUs (AMD EPYC).", "r²SCAN single point, 4 runs (8 atoms): from 7 s (250 k-points, light settings) to 21 s (700 k-points) on 4 vCPUs (AMD EPYC), summing to 53 s.", "r²SCAN relaxation, 2 runs (8 atoms, 5 steps): 9 s (300 k-points) and 10 s (700 k-points) on 16 vCPUs (AMD EPYC).", "r²SCAN single point with band energies (8 atoms, 350 k-points, bands at 274 k-points): 9 s on 16 vCPUs (AMD EPYC).", "Together these used 12 vCPU-minutes."]}}